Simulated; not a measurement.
{"formula": "Y3Co2Ag", "space_group": "P4/mmm", "property": "magnetic ground state among collinear orders", "method": {"name": "r²SCAN", "program": "dft", "known_error": "On metals of V to Ni other than oxides and halides in our tests, it told rightly whether a magnet has a net moment or is an antiferromagnet in 82 of 96, made strong magnets' net moments 14% too large on average, and gave moments to 13 of 22 that have no magnetic order. Its competing phases and elements may have used any of our builds. Put on one zero, their energies agreed within 0.13 meV per atom in nine of ten, but about one magnetic run in fifty ended in another state."}, "notes": ["The moments are spins alone, and a site's is that within a sphere whose radius is about 0.4 of its atom's shortest bond.", "A label such as Y1 counts that element's sites, in the structure's order.", "Plain r²SCAN's moments in the antiferromagnetic metals that we tested were about right where the measured ones are large, but 1 to 2 μB too high where those are about 2 μB or less. Plain r²SCAN also gives moments, small or large, to many metals that have no magnetic order."], "caution": "Some of these results are doubtful; see the notes after them.", "values": {"magnetic_order": "antiferromagnetic", "kind_of_order_is_decided_in_this_method": true, "net_moment_μB_per_formula_unit": 0.0, "site_moments_μB": {"Y1": [0.28, -0.28], "Y2": [0.2, -0.2], "Co": [1.45, -1.45]}, "list_of_orders": [{"order": "the ground state's order (spins opposed in none of the Co–Co pairs at 3.44 Å, none at 3.46 Å and all at 7.17 Å)", "energy_meV_per_magnetic_atom": -22}, {"order": "parallel spins", "energy_meV_per_magnetic_atom": 0}, {"order": "spins opposed in none of the Co–Co pairs at 3.44 Å, all at 3.46 Å and none at 7.17 Å", "energy_meV_per_magnetic_atom": 19.7}, {"order": "spins opposed in none of the Co–Co pairs at 3.44 Å, all at 3.46 Å and all at 7.17 Å", "energy_meV_per_magnetic_atom": 37}, {"order": "spins opposed in all of the Co–Co pairs at 3.44 Å, none at 3.46 Å and all at 7.17 Å", "energy_meV_per_magnetic_atom": 187}]}, "structure": {"cell": {"a": 3.429, "c": 10.695}, "sites": [["Y", "1a", 0, 0, 0], ["Y", "2g", 0, 0, 0.3123], ["Co", "2h", 0.5, 0.5, 0.1621], ["Ag", "1d", 0.5, 0.5, 0.5]], "relaxed_in": "r²SCAN", "starting_structure": "a calculated one from the Alexandria database"}, "ground_state": {"method": "r²SCAN", "program": "dft", "energy_above_hull_meV_per_atom": 0}, "notes_on_the_results": {"notes": ["By their coarse meshes of k-points, the list's energies can be several meV off.", "Spins are parallel out to 6.86 Å, and opposed in all of the Co–Co pairs at 7.23 Å and in none at 7.67 Å. The spins form (001) layers 3.5 to 7.2 Å apart, two up and two down.", "This is the lowest state found from 13 collinear starts. The list's distances and energies, per Co, are from rougher runs with fewer k-points, on the structure relaxed from parallel spins. With the two compared states relaxed and with the full k-points, this state lies 22 meV per Co below parallel spins. The list leaves out further states, from +53 up."]}}